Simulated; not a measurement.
{"formula": "Pd5InGe", "space_group": "P4/mmm", "property": "orbital make-up of the electronic states", "method": {"name": "r²SCAN, with Löwdin's projections of the states", "program": "our DFT code", "known_error": "In our tests on 61 crystals, our DFT code and VASP agreed within 0.05 eV on a centre and 1 point on a share nine times in ten, but another choice of orbitals often changes a share by 10 to 60% of itself, and typically moves a centre by 0.1 eV, or by 0.3 for an early metal's d and 0.7 for a metal's p."}, "notes": ["Our DFT code projects the states on free atoms' orbitals, made orthogonal by Löwdin's method, and our own script averages over energy, so counts and shares are approximate.", "A shell's centre is the mean energy of the middle 80% of its filled states, over all its element's atoms, and its marks are the means around their 10% and 90% points. Its count includes its share of the bonds, so a formally empty shell has one too.", "Energies are from the Fermi level, and states are counted down to −12 eV, or −17 for In 5s, In 5p, Ge 4s and Ge 4p. A shell may have gaps between its marks, so its centre is a mean and needn't be a level. Weight in a distant band can pull a mark far out, and the centre too.", "Densities of states are of both spins, and are converged to about 5%, except beside narrow peaks and in dips. Those at the Fermi level are averaged over about 0.1 eV, so beside a steep edge they take in its tail.", "The rest of the states lies in shells that aren't named, such as most elements' outer s, or in no orbital, as between the atoms. Most metals' empty p shells aren't projected on, so their neighbours' counts and shares take in part of that weight.", "These states are calculated without spin–orbit coupling, which would split In 5p."], "values": {"filled_shells": {"Pd 4d": {"electrons_per_atom": 9.3, "centre_eV": -2.69, "lower_mark_eV": -4.6, "upper_mark_eV": -1.0}, "In 5s": {"electrons_per_atom": 1.1, "centre_eV": -6.0, "lower_mark_eV": -7.6, "upper_mark_eV": -0.8}, "In 5p": {"electrons_per_atom": 1.9, "centre_eV": -3.49, "lower_mark_eV": -5.6, "upper_mark_eV": -0.8}, "Ge 4s": {"electrons_per_atom": 1.4, "centre_eV": -9.32, "lower_mark_eV": -10.3, "upper_mark_eV": -3.0}, "Ge 4p": {"electrons_per_atom": 2.7, "centre_eV": -3.85, "lower_mark_eV": -5.5, "upper_mark_eV": -0.6}}, "states_at_the_fermi_level_per_eV_per_atom": 0.28, "mean_states_per_eV_per_atom_in_ranges_from_the_fermi_level": {"−1.5 to 0 eV": 0.97, "−0.3 to 0 eV": 0.41, "0 to 0.3 eV": 0.24, "0 to 1.5 eV": 0.25}, "shares_at_the_fermi_level_percent": {"Pd 4d": 45, "Ge 4p": 20, "In 5p": 10, "In 5s": 7, "Ge 4s": 2, "the rest": 15}, "states_at_the_fermi_level_per_eV_per_atom_of_its_element": {"Pd 4d": 0.17, "In 5s": 0.14, "In 5p": 0.2, "Ge 4s": 0.041, "Ge 4p": 0.39}}, "structure": {"cell": {"a": 4.02, "c": 6.978}, "sites": [["Pd", "1a", 0, 0, 0], ["Pd", "4i", 0, 0.5, 0.288], ["In", "1c", 0.5, 0.5, 0], ["Ge", "1b", 0, 0, 0.5]], "relaxed_in": "r²SCAN", "starting_structure": "a calculated one, made by putting other elements into a structure from the Materials Project or the Crystallography Open Database and relaxing it with the learned potential PET-OMat"}, "ground_state": {"method": "r²SCAN", "program": "our DFT code", "energy_above_hull_meV_per_atom": 0, "magnetic_order": "none"}, "notes_on_the_results": {"notes": ["Within 1.5 eV of the Fermi level the density of states, per eV and atom and averaged over about 0.1 eV, is highest (2.11) at the lower end of that range. Within 1.5 eV of the Fermi level it is lowest (0.14) at +0.70 eV."]}, "run_times": {"this_property": ["Our DFT code, r²SCAN single point with density of states (7 atoms, 405 k-points, 2,560-point k-mesh for the density of states): 43 s on 4 vCPUs (AMD EPYC)."]}}